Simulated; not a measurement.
{"series": "Light impurities in AuAl₂, between the sites", "what_changes": "the guest", "about": "These values are gathered from the members' own records, and the series may have further members that aren't given here. A pair of members is compared in the methods that have both. The methods disagree on it if two put it in opposite orders, each by more than any stated margin, and it's otherwise too close to tell if one is within that margin. Signs are counted likewise. A percentage is null where the mean size is within the margin. Agreement between methods doesn't show that they're right.", "quantities": [{"quantity": "the static solution energy from the guest's element, in eV", "methods_and_checks": ["Calculated in VASP, in an ideal crystal, at r²SCAN's structures, which began from learned potentials' searches. The other methods are single points. We found no sound measurement for this sort of guest and host, so these values are unchecked."], "members": [{"member": "H", "note": "The guest's element is taken as H₂ gas.", "r²SCAN": 1.03, "r²SCAN+rVV10": 1.0, "PBEsol": 0.93, "RPBE": 1.18}, {"member": "He", "note": "The guest's element is taken as He gas.", "r²SCAN": 1.08, "r²SCAN+rVV10": 1.05, "PBEsol": 0.94, "RPBE": 1.14}, {"member": "B", "note": "The guest's element is taken as α-rhombohedral B. In its lowest form the guest has taken a host atom's site, and pushed that atom out. In the lowest interstitial at least one of the host's atoms has left its own site, which may take a high barrier. The values assume that such an atom stays near, though it may go off altogether and leave the guest with a vacancy. Its own record lists a doubt.", "r²SCAN": 2.8, "r²SCAN+rVV10": 2.7, "PBEsol": 2.64, "RPBE": 2.77}, {"member": "C", "note": "The guest's element is taken as diamond, which is not its standard state.", "r²SCAN": 3.17, "r²SCAN+rVV10": 3.21, "PBEsol": 3.33, "RPBE": 3.09}, {"member": "N", "note": "The guest's element is taken as N₂ gas.", "r²SCAN": 1.36, "r²SCAN+rVV10": 1.26, "PBEsol": 1.29, "RPBE": 1.7}, {"member": "O", "note": "The guest's element is taken as O₂ gas.", "r²SCAN": -1.86, "r²SCAN+rVV10": -1.91, "PBEsol": -1.65, "RPBE": -1.39}, {"member": "F", "note": "The guest's element is taken as F₂ gas.", "r²SCAN": -1.99, "r²SCAN+rVV10": -2.02, "PBEsol": -1.66, "RPBE": -1.54}, {"member": "P", "note": "The guest's element is taken as P₂ gas, which is not its standard state. In its lowest form the guest has taken a host atom's site, and pushed that atom out. In the lowest interstitial at least one of the host's atoms has left its own site, which may take a high barrier. The values assume that such an atom stays near, though it may go off altogether and leave the guest with a vacancy. By the quicker settings, the guest in the undisturbed crystal lies about 0.4 eV higher, and would have a higher solution energy, a stronger binding to vacancies and perhaps a lower barrier, by up to that much. Its own record lists a doubt.", "r²SCAN": 0.78, "r²SCAN+rVV10": 0.53, "PBEsol": 0.43, "RPBE": 1.18}, {"member": "S", "note": "The guest's element is taken as S₂ gas, which is not its standard state. In the lowest interstitial at least one of the host's atoms has left its own site, which may take a high barrier. The values assume that such an atom stays near, though it may go off altogether and leave the guest with a vacancy. By the quicker settings, the guest in the undisturbed crystal lies about 0.4 eV higher, and would have a higher solution energy, a stronger binding to vacancies and perhaps a lower barrier, by up to that much. Its own record lists a doubt.", "r²SCAN": 1.07, "r²SCAN+rVV10": 0.89, "PBEsol": 0.86, "RPBE": 1.39}, {"member": "Cl", "note": "The guest's element is taken as Cl₂ gas. In the lowest interstitial at least one of the host's atoms has left its own site, which may take a high barrier. The values assume that such an atom stays near, though it may go off altogether and leave the guest with a vacancy. By the quicker settings, the guest in the undisturbed crystal lies about 0.8 eV higher, and would have a higher solution energy, a stronger binding to vacancies and perhaps a lower barrier, by up to that much. Its own record lists a doubt.", "r²SCAN": 2.24, "r²SCAN+rVV10": 2.11, "PBEsol": 2.2, "RPBE": 2.51}, {"member": "Ar", "note": "The guest's element is taken as Ar gas.", "r²SCAN": 6.47, "r²SCAN+rVV10": 6.29, "PBEsol": 5.74, "RPBE": 6.26}, {"member": "Br", "note": "The guest's element is taken as Br₂ gas, which is not its standard state. In the lowest interstitial at least one of the host's atoms has left its own site, which may take a high barrier. The values assume that such an atom stays near, though it may go off altogether and leave the guest with a vacancy. By the quicker settings, the guest in the undisturbed crystal lies about 1.1 eV higher, and would have a higher solution energy, a stronger binding to vacancies and perhaps a lower barrier, by up to that much. Its own record lists a doubt.", "r²SCAN": 2.96, "r²SCAN+rVV10": 2.81, "PBEsol": 2.77, "RPBE": 3.17}], "agreement": {"margin": 0.03, "all methods": {"on_each_member's_sign": {"agree": 12, "disagree": 0}, "on_each_pair's_order": {"agree": 59, "disagree": 5, "too_close_to_tell": 2}}, "r²SCAN+rVV10 against r²SCAN": {"on_each_member's_sign": {"agree": 12, "disagree": 0}, "on_each_pair's_order": {"agree": 64, "disagree": 1, "too_close_to_tell": 1}, "mean_difference": -0.0992, "mean_absolute_difference_as_percent_of_the_mean_size": 4.7, "mean_absolute_difference_in_changes_between_members_as_percent_of_their_mean_size": 3.9}, "PBEsol against r²SCAN": {"on_each_member's_sign": {"agree": 12, "disagree": 0}, "on_each_pair's_order": {"agree": 62, "disagree": 1, "too_close_to_tell": 3}, "mean_difference": -0.107, "mean_absolute_difference_as_percent_of_the_mean_size": 10.0, "mean_absolute_difference_in_changes_between_members_as_percent_of_their_mean_size": 12.2}, "RPBE against r²SCAN": {"on_each_member's_sign": {"agree": 12, "disagree": 0}, "on_each_pair's_order": {"agree": 61, "disagree": 3, "too_close_to_tell": 2}, "mean_difference": 0.196, "mean_absolute_difference_as_percent_of_the_mean_size": 11.2, "mean_absolute_difference_in_changes_between_members_as_percent_of_their_mean_size": 10.4}}}, {"quantity": "the static migration barrier in the easiest direction, in eV", "methods_and_checks": [{"for": ["H"], "about": "Calculated in VASP, in an ideal crystal, at r²SCAN's structures, which began from learned potentials' searches. The other methods are single points. A check against measurements of hydrogen in compounds had too few cases for a verdict."}, {"for": ["He", "F", "P", "S", "Cl", "Ar", "Br"], "about": "Calculated in VASP, in an ideal crystal, at r²SCAN's structures, which began from learned potentials' searches. The other methods are single points. We found no sound measurement for this sort of guest and host, so these values are unchecked."}, {"for": ["B", "C", "N", "O"], "about": "Calculated in VASP, in an ideal crystal, at r²SCAN's structures, which began from learned potentials' searches. The other methods are single points. A check against measurements of B, C, N or O in compounds had too few cases for a verdict."}], "members": [{"member": "H", "note": "Its own record lists a doubt.", "r²SCAN": 0.1, "r²SCAN+rVV10": 0.1, "PBEsol": 0.1, "RPBE": 0.09}, {"member": "He", "r²SCAN": 2.32, "r²SCAN+rVV10": 2.38, "PBEsol": 2.36, "RPBE": 2.18}, {"member": "B", "note": "In its lowest form the guest has taken a host atom's site, and pushed that atom out. In the lowest interstitial at least one of the host's atoms has left its own site, which may take a high barrier. The values assume that such an atom stays near, though it may go off altogether and leave the guest with a vacancy. With vacancies in equilibrium, r²SCAN has at most about 10^-5 of the guests as interstitials at 400 °C. Its own record lists a doubt.", "r²SCAN": 0.59, "r²SCAN+rVV10": 0.64, "PBEsol": 0.59, "RPBE": 0.53}, {"member": "C", "r²SCAN": 0.96, "r²SCAN+rVV10": 0.94, "PBEsol": 0.72, "RPBE": 0.8}, {"member": "N", "r²SCAN": 0.41, "r²SCAN+rVV10": 0.41, "PBEsol": 0.36, "RPBE": 0.32}, {"member": "O", "r²SCAN": 0.29, "r²SCAN+rVV10": 0.27, "PBEsol": 0.15, "RPBE": 0.19}, {"member": "F", "note": "Its own record lists a doubt.", "r²SCAN": 0.22, "r²SCAN+rVV10": 0.15, "RPBE": 0.08}, {"member": "P", "note": "In its lowest form the guest has taken a host atom's site, and pushed that atom out. In the lowest interstitial at least one of the host's atoms has left its own site, which may take a high barrier. The values assume that such an atom stays near, though it may go off altogether and leave the guest with a vacancy. By the quicker settings, the guest in the undisturbed crystal lies about 0.4 eV higher, and would have a higher solution energy, a stronger binding to vacancies and perhaps a lower barrier, by up to that much. With vacancies in equilibrium, r²SCAN has at most about 10^-5 of the guests as interstitials at 400 °C. Its own record lists a doubt.", "r²SCAN": 1.11, "r²SCAN+rVV10": 1.17, "PBEsol": 1.05, "RPBE": 0.82}, {"member": "S", "note": "In the lowest interstitial at least one of the host's atoms has left its own site, which may take a high barrier. The values assume that such an atom stays near, though it may go off altogether and leave the guest with a vacancy. By the quicker settings, the guest in the undisturbed crystal lies about 0.4 eV higher, and would have a higher solution energy, a stronger binding to vacancies and perhaps a lower barrier, by up to that much. With vacancies in equilibrium, r²SCAN has at most about 10^-3 of the guests as interstitials at 400 °C. Its own record lists a doubt.", "r²SCAN": 0.78, "r²SCAN+rVV10": 0.82, "PBEsol": 0.66, "RPBE": 0.55}, {"member": "Cl", "note": "In the lowest interstitial at least one of the host's atoms has left its own site, which may take a high barrier. The values assume that such an atom stays near, though it may go off altogether and leave the guest with a vacancy. By the quicker settings, the guest in the undisturbed crystal lies about 0.8 eV higher, and would have a higher solution energy, a stronger binding to vacancies and perhaps a lower barrier, by up to that much. With vacancies in equilibrium, r²SCAN has at most about 10^-2 of the guests as interstitials at 400 °C. Its own record lists a doubt.", "r²SCAN": 0.34, "r²SCAN+rVV10": 0.33, "PBEsol": 0.22, "RPBE": 0.18}, {"member": "Ar", "note": "With vacancies in equilibrium, r²SCAN has at most about 10^-7 of the guests as interstitials at 400 °C. Its own record lists a doubt.", "r²SCAN": 0.4, "r²SCAN+rVV10": 0.46, "PBEsol": 0.63, "RPBE": 0.31}, {"member": "Br", "note": "In the lowest interstitial at least one of the host's atoms has left its own site, which may take a high barrier. The values assume that such an atom stays near, though it may go off altogether and leave the guest with a vacancy. By the quicker settings, the guest in the undisturbed crystal lies about 1.1 eV higher, and would have a higher solution energy, a stronger binding to vacancies and perhaps a lower barrier, by up to that much. With vacancies in equilibrium, r²SCAN has at most about 10^-4 of the guests as interstitials at 400 °C. Its own record lists a doubt.", "r²SCAN": 0.77, "r²SCAN+rVV10": 0.77, "PBEsol": 0.57, "RPBE": 0.53}]}, {"quantity": "log₁₀ of a lone interstitial's diffusivity in m²/s, in the fastest direction at 400 °C, by transition-state theory with the guest's own vibrations", "methods_and_checks": [{"for": ["H"], "about": "Calculated in VASP, in an ideal crystal, at r²SCAN's structures, which began from learned potentials' searches. The other methods are single points. A check against measurements of hydrogen in compounds had too few cases for a verdict."}, {"for": ["He", "F", "P", "S", "Cl", "Ar", "Br"], "about": "Calculated in VASP, in an ideal crystal, at r²SCAN's structures, which began from learned potentials' searches. The other methods are single points. We found no sound measurement for this sort of guest and host, so these values are unchecked."}, {"for": ["B", "C", "N", "O"], "about": "Calculated in VASP, in an ideal crystal, at r²SCAN's structures, which began from learned potentials' searches. The other methods are single points. A check against measurements of B, C, N or O in compounds had too few cases for a verdict."}], "members": [{"member": "H", "note": "Its own record lists a doubt.", "r²SCAN": -7.9, "r²SCAN+rVV10": -7.9, "PBEsol": -7.8, "RPBE": -7.8}, {"member": "He", "r²SCAN": -22.6, "r²SCAN+rVV10": -23.0, "PBEsol": -22.9, "RPBE": -21.5}, {"member": "B", "note": "In its lowest form the guest has taken a host atom's site, and pushed that atom out. In the lowest interstitial at least one of the host's atoms has left its own site, which may take a high barrier. The values assume that such an atom stays near, though it may go off altogether and leave the guest with a vacancy. With vacancies in equilibrium, r²SCAN has at most about 10^-5 of the guests as interstitials at 400 °C. Its own record lists a doubt.", "r²SCAN": -10.4, "r²SCAN+rVV10": -10.9, "PBEsol": -10.9, "RPBE": -9.9}, {"member": "C", "r²SCAN": -12.7, "r²SCAN+rVV10": -12.4, "PBEsol": -11.1, "RPBE": -11.3}, {"member": "N", "r²SCAN": -9.8, "r²SCAN+rVV10": -9.8, "PBEsol": -9.5, "RPBE": -9.5}, {"member": "O", "r²SCAN": -9.3, "r²SCAN+rVV10": -9.2, "PBEsol": -8.3, "RPBE": -8.6}, {"member": "F", "note": "Its own record lists a doubt.", "r²SCAN": -8.4, "r²SCAN+rVV10": -7.9, "RPBE": -7.3}, {"member": "P", "note": "In its lowest form the guest has taken a host atom's site, and pushed that atom out. In the lowest interstitial at least one of the host's atoms has left its own site, which may take a high barrier. The values assume that such an atom stays near, though it may go off altogether and leave the guest with a vacancy. By the quicker settings, the guest in the undisturbed crystal lies about 0.4 eV higher, and would have a higher solution energy, a stronger binding to vacancies and perhaps a lower barrier, by up to that much. With vacancies in equilibrium, r²SCAN has at most about 10^-5 of the guests as interstitials at 400 °C. Its own record lists a doubt.", "r²SCAN": -14.8, "r²SCAN+rVV10": -15.4, "PBEsol": -14.5, "RPBE": -12.7}, {"member": "S", "note": "In the lowest interstitial at least one of the host's atoms has left its own site, which may take a high barrier. The values assume that such an atom stays near, though it may go off altogether and leave the guest with a vacancy. By the quicker settings, the guest in the undisturbed crystal lies about 0.4 eV higher, and would have a higher solution energy, a stronger binding to vacancies and perhaps a lower barrier, by up to that much. With vacancies in equilibrium, r²SCAN has at most about 10^-3 of the guests as interstitials at 400 °C. Its own record lists a doubt.", "r²SCAN": -12.0, "r²SCAN+rVV10": -12.2, "PBEsol": -11.0, "RPBE": -10.2}, {"member": "Cl", "note": "In the lowest interstitial at least one of the host's atoms has left its own site, which may take a high barrier. The values assume that such an atom stays near, though it may go off altogether and leave the guest with a vacancy. By the quicker settings, the guest in the undisturbed crystal lies about 0.8 eV higher, and would have a higher solution energy, a stronger binding to vacancies and perhaps a lower barrier, by up to that much. With vacancies in equilibrium, r²SCAN has at most about 10^-2 of the guests as interstitials at 400 °C. Its own record lists a doubt.", "r²SCAN": -10.0, "r²SCAN+rVV10": -10.0, "PBEsol": -9.1, "RPBE": -8.8}, {"member": "Ar", "note": "With vacancies in equilibrium, r²SCAN has at most about 10^-7 of the guests as interstitials at 400 °C. Its own record lists a doubt.", "r²SCAN": -8.5, "r²SCAN+rVV10": -8.8, "PBEsol": -10.0, "RPBE": -7.6}, {"member": "Br", "note": "In the lowest interstitial at least one of the host's atoms has left its own site, which may take a high barrier. The values assume that such an atom stays near, though it may go off altogether and leave the guest with a vacancy. By the quicker settings, the guest in the undisturbed crystal lies about 1.1 eV higher, and would have a higher solution energy, a stronger binding to vacancies and perhaps a lower barrier, by up to that much. With vacancies in equilibrium, r²SCAN has at most about 10^-4 of the guests as interstitials at 400 °C. Its own record lists a doubt.", "r²SCAN": -13.0, "r²SCAN+rVV10": -13.0, "PBEsol": -11.5, "RPBE": -11.1}], "agreement": {"margin": 0.3, "all methods": {"on_each_member's_sign": {"agree": 12, "disagree": 0}, "on_each_pair's_order": {"agree": 54, "disagree": 4, "too_close_to_tell": 8}}, "r²SCAN+rVV10 against r²SCAN": {"on_each_member's_sign": {"agree": 12, "disagree": 0}, "on_each_pair's_order": {"agree": 61, "disagree": 0, "too_close_to_tell": 5}, "mean_difference": -0.0917, "mean_absolute_difference_as_percent_of_the_mean_size": 2.1, "mean_absolute_difference_in_changes_between_members_as_percent_of_their_mean_size": 9.1}, "RPBE against r²SCAN": {"on_each_member's_sign": {"agree": 12, "disagree": 0}, "on_each_pair's_order": {"agree": 59, "disagree": 1, "too_close_to_tell": 6}, "mean_difference": 1.09, "mean_absolute_difference_as_percent_of_the_mean_size": 9.4, "mean_absolute_difference_in_changes_between_members_as_percent_of_their_mean_size": 18.2}, "PBEsol against r²SCAN": {"on_each_member's_sign": {"agree": 11, "disagree": 0}, "on_each_pair's_order": {"agree": 47, "disagree": 3, "too_close_to_tell": 5}, "mean_difference": 0.4, "mean_absolute_difference_as_percent_of_the_mean_size": 6.9, "mean_absolute_difference_in_changes_between_members_as_percent_of_their_mean_size": 25.3}}}]}